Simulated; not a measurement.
{"formula": "BaCa3Te4", "space_group": "P6_3/mmc", "property": "orbital make-up of the electronic states", "method": {"name": "r²SCAN+rVV10, with Löwdin's projections of the states", "program": "our DFT code", "known_error": "In our tests on 61 crystals, our DFT code and VASP agreed within 0.05 eV on a centre and 1 point on a share nine times in ten, but another choice of orbitals often changes a share by 10 to 60% of itself, and typically moves a centre by 0.1 eV, or by 0.3 for an early metal's d and 0.7 for a metal's p."}, "notes": ["Our DFT code projects the states on free atoms' orbitals, made orthogonal by Löwdin's method, and our own script averages over energy, so counts and shares are approximate.", "A shell's centre is the mean energy of the middle 80% of its filled states, over all its element's atoms, and its marks are the means around their 10% and 90% points. Its count includes its share of the bonds, so a formally empty shell has one too.", "Energies are from the valence-band top, and states are counted down to −17 eV. A shell may have gaps between its marks, so its centre is a mean and needn't be a level. Weight in a distant band can pull a mark far out, and the centre too.", "The shares of the highest filled and the lowest empty state are means over any states that are degenerate with them. Those within 0.3 eV can differ, since a flatter band nearby can outweigh that state.", "The rest of the states lies in shells that aren't named, such as most elements' outer s, or in no orbital, as between the atoms. Most metals' empty p shells aren't projected on, so their neighbours' counts and shares take in part of that weight.", "The empty d shells of Ba and Ca are projected on for the shares, and not for the counts.", "The d shells of Ba and Ca are wide enough to take in part of the neighbours' states, so their weight in the filled states can be too high.", "These states are calculated without spin–orbit coupling, which would split Ba 5p and Te 5p.", "The remaining notes are on the crystal's structure and ground state.", "The gap in r²SCAN+rVV10 is typically 20 to 30% too narrow, by our tests.", "With spin–orbit coupling a gap in r²SCAN+rVV10 is usually too narrow, so it needn't be nearer the real one than the gap without."], "structure": {"cell": {"a": 4.573, "c": 30.438}, "sites": [["Ba", "2c", "1/3", "2/3", 0.25], ["Ca", "2a", 0, 0, 0], ["Ca", "4f", "1/3", "2/3", 0.6185], ["Te", "4e", 0, 0, 0.1772], ["Te", "4f", "1/3", "2/3", 0.0593]], "relaxed_in": "r²SCAN+rVV10", "starting_structure": "a calculated one from the Alexandria database"}, "values": {"filled_shells": {"Ba 5p": {"electrons_per_atom": 6.0, "centre_eV": -13.08, "lower_mark_eV": -13.3, "upper_mark_eV": -12.5}, "Te 5s": {"electrons_per_atom": 1.8, "centre_eV": -10.0, "lower_mark_eV": -10.3, "upper_mark_eV": -9.8}, "Te 5p": {"electrons_per_atom": 5.4, "centre_eV": -1.6, "lower_mark_eV": -2.7, "upper_mark_eV": -0.8}}, "shares_within_0.3_eV_of_the_valence_band_top_percent": {"Te 5p": 93, "Ca 3d": 3, "Ba 5d": 3, "the rest": 2}, "shares_within_0.3_eV_of_the_conduction_band_bottom_percent": {"Ba 5d": 49, "Ca 3d": 37, "Te 5p": 5, "the rest": 9}, "shares_of_the_highest_filled_state_percent": {"Te 5p": 98, "the rest": 2}, "shares_of_the_lowest_empty_state_percent": {"Ca 3d": 47, "Ba 5d": 42, "Te 5p": 3, "Te 5s": 1, "the rest": 8}}, "ground_state": {"method": "r²SCAN+rVV10", "program": "our DFT code", "energy_above_hull_meV_per_atom": 31, "magnetic_order": "none"}, "notes_on_the_results": {"notes": ["The highest energy at which Ba 5p holds most of the states is −12.88 eV, and the next band begins 2.20 eV above that."]}, "run_times": {"this_property": ["Our DFT code, r²SCAN+rVV10 single point with density of states, 2 runs (16 atoms, 147 k-points, 588-point k-mesh for the density of states): 39 s each on 16 vCPUs (AMD EPYC).", "Of these, the runs added for the analysis of the shells (methods run: r²SCAN+rVV10) used 10 vCPU-minutes.", "Of these, the runs added for the analysis of the band edges (methods run: r²SCAN+rVV10) used 10 vCPU-minutes.", "A calculation may also rest on runs that weren't added for it."]}}